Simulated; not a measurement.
{"material": "amorphous In₇₂Hf₂₈ oxide", "nominal_atomic_percent": {"Hf": 10.61, "In": 27.27, "O": 62.12}, "how_its_cells_were_made": "The learned potential PET-MAD-S 1.6 cooled 6 melts of about 102 atoms (starting temperature 4200 to 4500 K) at 92 to 98 K/ps, with its pressure corrected to DFT's, to 45% of their starting temperature, and then to 300 K in a few ps. VASP, in r²SCAN+rVV10 without spin, then relaxed each glass's atoms and volume at 0 K. Springs kept the hot anions from pairing. So fast a quench leaves more disorder than a real glass has, and the composition may really crystallise or unmix.", "cell": "Number 3 of 6. One cell's values scatter about the glass's.", "atoms_in_the_cell": {"Hf": 11, "In": 28, "O": 64}, "structure": {"method": "A learned potential's quench, last relaxed in r²SCAN+rVV10 by our DFT code.", "cubic_cell_side_angstrom": 10.97, "positions_angstrom": {"Hf": [[0.9, 6.28, 1.04], [4.67, 9.02, 5.96], [3.88, 6.79, 0.18], [3.38, 9.03, 2.74], [6.93, 0.72, 6.41], [10.96, 4.16, 3.55], [7.94, 3.64, 5.02], [7.4, 3.56, 8.46], [9.06, 0.73, 2.88], [2.39, 6.4, 4.59], [7.24, 6.61, 7.52]], "In": [[9.66, 6.96, 9.85], [4.66, 3.33, 4.41], [2.28, 3.61, 10.23], [9.78, 6.71, 5.69], [10.21, 1.23, 5.9], [2.53, 9.06, 8.83], [1.33, 6.64, 7.7], [6.28, 9.26, 9.1], [6.58, 8.78, 1.28], [4.46, 1.44, 8.52], [9.62, 9.56, 8.13], [3.8, 0.1, 0.2], [2.71, 0.34, 5.86], [10.56, 4.05, 8.48], [6.74, 5.69, 10.62], [2.08, 3.27, 6.43], [9.95, 3.31, 0.48], [9.01, 6.81, 2.28], [0.4, 9.82, 0.67], [0.68, 0.91, 9.02], [5.12, 3.03, 0.53], [8.1, 0.78, 10.26], [5.51, 6.21, 3.24], [0.3, 9.19, 4.74], [8.05, 8.96, 4.58], [2.34, 1.67, 2.56], [5.65, 0.4, 3.37], [4.01, 5.09, 7.91]], "O": [[1.28, 4.59, 5.02], [9.94, 4.96, 1.83], [0.85, 0.22, 4.84], [7.47, 10.5, 2.66], [1.04, 5.88, 2.94], [3.1, 6.34, 6.52], [9.65, 8.88, 6.13], [4.61, 7.62, 1.91], [9.76, 7.96, 3.77], [6.43, 1.94, 4.74], [10.29, 5.91, 7.59], [2.3, 10.61, 1.86], [8.68, 0.15, 4.92], [8.74, 1.75, 1.13], [8.26, 8.02, 8.63], [7.58, 4.69, 6.7], [2.8, 9.34, 6.75], [3.04, 2.09, 0.56], [10.05, 10.74, 10.07], [4.72, 2.15, 2.56], [2.47, 1.43, 7.78], [0.81, 7.27, 5.72], [7.36, 9.91, 10.74], [2.8, 2.11, 4.59], [5.64, 7.65, 10.45], [3.91, 10.36, 4.27], [10.45, 10.51, 2.39], [0.4, 8.2, 8.86], [5.71, 8.07, 7.41], [4.32, 10.1, 9.33], [4.28, 7.73, 4.45], [9.02, 2.67, 9.33], [4.86, 0.18, 6.73], [5.16, 5.22, 0.98], [3.77, 5.14, 3.75], [6.48, 4.49, 3.94], [8.1, 7.01, 0.46], [3.08, 7.04, 9.22], [7.67, 7.13, 5.68], [5.91, 5.4, 8.54], [7.68, 10.73, 8.1], [0.63, 2.84, 2.15], [0.13, 2.77, 6.94], [4.15, 3.48, 9.42], [5.52, 1.2, 10.46], [8.3, 5.44, 9.1], [10.88, 5.25, 10.4], [6.23, 2.13, 7.8], [2.52, 5.27, 0.44], [1.83, 10.51, 10.19], [1.84, 8.27, 3.66], [1.81, 4.56, 8.27], [8.38, 2.26, 6.56], [7.13, 7.6, 2.96], [9.35, 5.05, 4.49], [10.57, 7.84, 0.75], [6.9, 3.6, 10.51], [0.48, 2.67, 10.05], [6.37, 9.96, 5.22], [4.95, 10.15, 1.72], [4.14, 3.57, 6.46], [9.52, 2.53, 3.98], [10.94, 10.93, 7.39], [2.3, 7.88, 0.9]]}}, "density": {"method": "The volume that VASP's r²SCAN+rVV10 gave after the learned potential's quench.", "known_error": "It was 4% from the measured density (root mean square) in 45 oxide glasses and dense films.", "g_per_cm3": 7.8}, "thermal_conductivity": {"method": "Calculated by the harmonic theory of Allen and Feldman, in r²SCAN+rVV10 without spin, by our plane-wave PAW DFT code. That relaxed the cell's atoms again at its volume, to 0.003 eV/Å, and found its force constants by perturbation theory, at 500 eV and Γ. They were interpolated to 4×4×4 wavevectors, with the long-ranged forces of the Born charges. A mode's diffusivity sums its couplings to the others by the heat flux, and we gave that sum's delta function a Gaussian's standard deviation of 0.98 meV, which is four spacings of the lower half of the modes. The modes have Bose–Einstein statistics, and the structure is frozen at every temperature. Anharmonicity, the long free paths of sound waves, any electrons' heat and a film's interfaces are left out.", "known_error": "It usually reads low, and it failed its check on films. For about 55 bulk oxide glasses at room temperature, it gave a median 0.8 of the measured value, and 0.65 to 1.1 for eight in ten. About a quarter of those were measured as diffusivities, which we multiplied by our own heat capacities. For 19 oxide and nitride films the median was 0.8 too, but that range was 0.5 to 1.6, and it predicted the changes between one laboratory's films no better than assuming none. In–Zn and In–Ga–Zn oxides read 0.45 to 0.75, and no oxide of Hf or Zr could be checked. Other temperatures are nearly unchecked, and the cold values can be much lower still, as Si₃N₄'s was at 100 K.", "cautions": ["Some of these results are doubtful; see the notes after them."], "at_300_k_w_per_m_k": 0.847, "along_x_y_and_z_at_300_k_w_per_m_k": [0.848, 0.836, 0.856], "by_temperature_w_per_m_k": {"100 K": 0.453, "150 K": 0.609, "200 K": 0.719, "250 K": 0.795, "300 K": 0.847, "400 K": 0.909, "500 K": 0.942, "600 K": 0.962}, "notes_on_the_results": {"cautions": ["In this cell, the Bragg reflections are near or over our limit for a glass, so there may be some crystalline order."]}}, "dielectric_response": {"method": "Perturbation theory in r²SCAN+rVV10 by our DFT code, on a shifted 2×2×2 mesh, with the ions' part from the harmonic modes at Γ. One soft mode can dominate that part in a cell.", "known_error": "These weren't themselves checked against measurements. In 356 oxide cells both constants were a median 2% above those of a method in VASP, whose static constant erred by about 25% against measured oxides. That one was 1.6 to 1.8 times too high for five of nine films with much La or Zr, and only 0.4 to 0.6 of the four highest measured constants, those of Nb₂O₅, SrTa₂O₆, LaLuO₃ and a bismuth borate.", "electronic_dielectric_constant": 4.47, "static_dielectric_constant": 20.8, "mean_born_charges_e": {"Hf": 4.81, "In": 3.36, "O": -2.3}}, "run_times": ["r²SCAN+rVV10 relaxation, perturbation theory with a field and Allen–Feldman sums in our DFT code (103 atoms): 846 s on 16 vCPUs (AMD EPYC)."]}